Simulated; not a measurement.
{"formula": "KBa2F6", "space_group": "Immm", "property": "magnetic ground state among collinear orders", "method": {"name": "r²SCAN", "program": "dft", "known_error": "On oxides and halides that come out as metals without a U in our tests, it told rightly whether a magnet has a net moment or is an antiferromagnet in 25 of 44, and gave moments to 32 of 38 that have no magnetic order. Its competing phases and elements may have used any of our builds. Put on one zero, their energies agreed within 0.13 meV per atom in nine of ten, but about one magnetic run in fifty ended in another state."}, "notes": ["The moments are spins alone, and a site's is that within a sphere whose radius is about 0.4 of its atom's shortest bond.", "A label such as F1 counts that element's sites, in the structure's order.", "r²SCAN can give a metal moments that are too large, or that the real one lacks, and can choose the wrong order."], "caution": "Some of these results are doubtful; see the notes after them.", "structure": {"cell": {"a": 4.516, "b": 5.733, "c": 13.753}, "sites": [["K", "2a", 0, 0, 0], ["Ba", "4i", 0, 0, 0.3343], ["F", "4h", 0, 0.2395, 0.5], ["F", "8l", 0, 0.2523, 0.1715]], "relaxed_in": "r²SCAN", "starting_structure": "a calculated one from the Alexandria database"}, "values": {"magnetic_order": "ferromagnetic", "kind_of_order_is_decided_in_this_method": false, "net_moment_μB_per_formula_unit": 1.0, "magnetisation_T": 0.065, "site_moments_μB": {"F1": 0.25, "F2": 0.13}, "spin_polarisation_at_fermi_level_percent": -100, "whole_band_gap_of_the_insulating_spin_eV": 7.77, "list_of_orders": [{"order": "parallel spins", "energy_meV_per_magnetic_atom": 0}, {"order": "spins opposed in none of the F1–F1 pairs at 2.75 Å, none at 2.99 Å, none at 4.52 Å and all at 7.24 Å", "energy_meV_per_magnetic_atom": 0.3}, {"order": "parallel spins on F1 with F2 opposed", "energy_meV_per_magnetic_atom": 0.3}, {"order": "spins opposed in none of the F1–F1 pairs at 2.75 Å, none at 2.99 Å, all at 4.52 Å and half at 7.24 Å", "energy_meV_per_magnetic_atom": 0.5}, {"order": "spins opposed in all of the F1–F1 pairs at 2.75 Å, none at 2.99 Å, none at 4.52 Å and half at 7.24 Å", "energy_meV_per_magnetic_atom": 25}]}, "ground_state": {"method": "r²SCAN", "program": "dft", "energy_above_hull_meV_per_atom": 85}, "notes_on_the_results": {"notes": ["By their coarse meshes of k-points, the list's energies can be several meV off.", "The polarisation is averaged over about 0.1 eV, and is negative since it favours the minority spin.", "The magnetic order is undecided, since the lowest states are too close to rank with confidence. One of them has opposed spins and no net moment, and the values are for another.", "This is the lowest state found from 11 collinear starts. The list's distances and energies, per F, are from rougher runs with fewer k-points, on the structure relaxed from parallel spins. With the full k-points, and relaxed only where that promised a gain, the best other state lies 0.2 meV per F higher. The list leaves out further states, from +22 up.", "It is a half-metal, with its gap in the majority spin. The crystal's carriers and moments are those of holes in its anions' p bands. A functional without exact exchange spreads such holes too far, and so can a hybrid on the same symmetric structure. A real crystal would probably trap them, on single anions or in bonds between two, and not be a magnetic metal."]}}